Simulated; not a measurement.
{"material": "HfO2 with Mg on 6.25% of the cation sites and compensating vacancies on 3.12% of the O sites, as a (001) film at -2% biaxial strain", "series": ["HfO2 with n Mg on cation sites and n anion vacancies, in a cell of 32 formula units, as a (001) film at -2% strain: the number n changes", "Fluorite oxides with 2 Mg on cation sites and 2 anion vacancies, in a cell of 32 formula units, as a (001) film at -2% strain: the host changes", "HfO2 with 2 X on cation sites and 2 anion vacancies, in a cell of 32 formula units, as a (001) film at -2% strain: the element X changes", "HfO2 with 2 Mg on cation sites and 2 anion vacancies, in a cell of 32 formula units, as a (001) film: the strain changes"], "method": "Plane-wave PAW DFT in our DFT code, with static nuclei, in a neutral periodic cell of 32 formula units, Hf30Mg2O62. Structures were searched with the learned potential PET-MAD, which also proposed the steps, and relaxed on r²SCAN+rVV10's forces at the k-point (¼, ¼, ¼). Values in r²SCAN, PBEsol and LDA are each relaxed again in that functional, on its own lattice, and HSE06's are single points on the r²SCAN+rVV10 structures. Energies, gaps and charges are taken on four k-points that include Γ, after a search for lower electronic states, which also tries spin in the main method, and in the others if the gap is narrow. A gap is between the last filled and the first empty level there, a defect's included. The smooth cutoff is centred at 570 eV, or 510 eV in HSE06. The film is a bulk cell with no surfaces, whose plane is held at this strain from the same composition's stress-free polar phase (positive is tensile). It can stretch and shear out of that plane. The polar phase's long axis is a, its polar and spacer layers alternate along b, and its polar axis is c. Space groups are those of the pure oxides. Each phase was tested for a plateau by relaxing its atoms further, towards 0.001 eV/Å, and then its cell if they moved, and any fall of over 0.5 meV per formula unit was kept. The cations are in one fixed quasi-random arrangement. Coordinations are Hoppe's effective ones, with their weighted bond lengths. PET-MAD tried each compensating vacancy or guest anion on each site in turn, separately in each stress-free phase. With several such vacancies that reaches only a few of their arrangements, so a phase's lowest one may lie several to tens of meV per formula unit under the one that is given. The search for the tetragonal phase leans against forms in which Hf and Zr lose their eighth bond, and of two searches for a sevenfold phase, one that keeps it whole is preferred to one that half collapses. Each rival phase is clamped to the same plane, in the lowest of the orientations that fit it best. The polar phase has the film's named orientation, and is listed again in its own lowest one, which is the fair match for its rivals. Lattices are in the first one's axes. The orientations that are tried follow the pure phase's shape and symmetry, so with dopants or vacancies an untried one can lie lower. The other methods keep the main one's orientations, which needn't be their lowest, as the functionals differ in how far they favour a denser one. A phase that wasn't found may last in an orientation that fits less well. Two cells' levels are lined up by the mean electrostatic potential at their O atoms. There is no vibrational, surface or interface energy.", "known_errors": ["The checks against measurements give mean differences, for r²SCAN+rVV10 unless another method is named. Our marks were set beforehand. A value's is in brackets, and changes between compositions or stresses have to be within 50% of their size, with 80% going the right way.", "The polar phase's lattice constants, against measured ones of HfO2 with Ce, Y or Zr and of ZrO2: 0.6% off on 16 values (mark 1%). This met our marks.", "The HSE06 gap, against a film of Hf0.5Zr0.5O2: 6% too high on 1 value (mark 10%). This met our marks.", "The tetragonal phase's energy over the monoclinic's at 0 K, against the heats of that change in hot HfO2 and ZrO2: 28% too high on 2 values (mark 30%); the change is 98% off. This missed our marks.", "Whether the dopants with which one lab found a high remanent polarisation (Y, La, Sr, Ba, Nd, Sm and Er) favour polar over monoclinic HfO2, at 6.25%, more than those with a low one (Al, Ga, In, Mg, Co and Ni): 42 of 42 pairs go the right way. This met our marks. The order within either group wasn't tested.", "Which way HfO2's phases move with more Y, Sr, Ba, Mg or Ce, against experiment: 5 of 6 go the right way. This met our marks. The wrong one is Mg's.", "Other dopants weren't checked, nor the effects of vacancies or strain.", "VASP's r²SCAN+rVV10 differs by 6% on 23 energies (of 36 meV per formula unit on average).", "In undoped crystals, on 33 energies (of 47 meV per formula unit on average), the differences from the RPA are 6% for r²SCAN+rVV10, 33% for r²SCAN, 13% for PBEsol, 35% for LDA and 50% for HSE06.", "A doped cell's stress-free phases are searched twice, the second time harder. So a lower form may remain.", "Another quasi-random arrangement of the dopants changed 84 energies between phases by 24% on average, and 28 meV per formula unit at most."], "doubts": ["Some of these results are doubtful; see the notes after them."], "energy_over_the_polar_phase_meV_per_formula_unit": {"monoclinic (P2₁/c)": {"r²SCAN+rVV10": -36.6, "r²SCAN": -51.8, "PBEsol": -49.5, "LDA": -38.4, "HSE06": -56.5, "methods_agree_on_the_sign": "yes"}, "antipolar orthorhombic (Pbca)": {"r²SCAN+rVV10": -45.5, "r²SCAN": -40.8, "PBEsol": -40.7, "LDA": -43.0, "HSE06": -46.0, "methods_agree_on_the_sign": "yes"}, "tetragonal (P4₂/nmc)": {"r²SCAN+rVV10": 3.6, "r²SCAN": 7.3, "PBEsol": 1.7, "LDA": -7.0, "HSE06": -3.1, "methods_agree_on_the_sign": "no"}, "best-oriented polar": {"r²SCAN+rVV10": -26.3, "r²SCAN": -25.9, "PBEsol": -25.2, "LDA": -25.9, "HSE06": -34.3, "methods_agree_on_the_sign": "yes"}}, "lowest_of_these": {"r²SCAN+rVV10": "antipolar", "r²SCAN": "monoclinic", "PBEsol": "monoclinic", "LDA": "antipolar", "HSE06": "monoclinic"}, "changes": {"from": "HfO2 with Mg on 6.25% of the cation sites and compensating vacancies on 3.12% of the O sites, as a (001) film at 0% biaxial strain", "the monoclinic (P2₁/c) phase's energy over that of the polar phase in the film's named orientation, in meV per formula unit": {"r²SCAN+rVV10": 2.9, "r²SCAN": 1.4, "PBEsol": 3.8, "LDA": 5.7, "HSE06": 2.1, "methods_agree_on_the_sign": "too close to tell"}, "the antipolar orthorhombic (Pbca) phase's energy over that of the polar phase in the film's named orientation, in meV per formula unit": {"r²SCAN+rVV10": -32.8, "r²SCAN": -31.9, "PBEsol": -31.2, "LDA": -32.4, "HSE06": -39.5, "methods_agree_on_the_sign": "yes"}, "the tetragonal (P4₂/nmc) phase's energy over that of the polar phase in the film's named orientation, in meV per formula unit": {"r²SCAN+rVV10": -18.2, "r²SCAN": -16.2, "PBEsol": -17.1, "LDA": -20.1, "HSE06": -22.2, "methods_agree_on_the_sign": "yes", "note": "In the other case the tetragonal cell has lost many of its eighth bonds."}, "the best-oriented polar phase's energy over that of the polar phase in the film's named orientation, in meV per formula unit": {"r²SCAN+rVV10": -26.3, "r²SCAN": -25.9, "PBEsol": -25.2, "LDA": -25.9, "HSE06": -34.3, "methods_agree_on_the_sign": "yes"}, "the polar phase's gap, in eV": {"r²SCAN+rVV10": 0.04, "r²SCAN": 0.01, "PBEsol": 0.01, "LDA": 0.06, "HSE06": 0.04, "methods_agree_on_the_sign": "too close to tell"}, "the polar phase's last filled and first empty levels, in eV": {"HSE06": [0.07, 0.11]}}, "phases": {"polar orthorhombic (Pca2₁)": {"search": "PET-MAD relaxed 17 starts, of which 17 kept this phase, and r²SCAN+rVV10 refined 1.", "r²SCAN+rVV10": {"a_b_c_A": [5.1, 4.923, 5.124], "angles_deg": [90.6, 90.3, 90.0], "volume_per_cation_site_A3": 32.16, "by_element": {"Mg": {"coordination": 5.3, "bond_A": 2.055, "bader_charge_e": 1.76}, "Hf": {"coordination": 6.7, "bond_A": 2.11, "bader_charge_e": 2.72}, "O": {"coordination": 3.4, "bond_A": 2.106, "bader_charge_e": -1.37}}, "mean_anion_shifts_from_fluorite_A": {"tetragonal_along_a": 0.298, "polar_along_c": 0.254, "antipolar_along_c": 0.263}, "mean_stress_in_the_plane_GPa": -9.7, "rms_shift_from_the_pure_phase_A": 0.16}, "r²SCAN": {"a_b_c_A": [5.116, 4.934, 5.137], "angles_deg": [90.5, 90.2, 90.0]}, "PBEsol": {"a_b_c_A": [5.099, 4.923, 5.124], "angles_deg": [90.6, 90.2, 90.0]}, "LDA": {"a_b_c_A": [5.052, 4.882, 5.082], "angles_deg": [90.7, 90.3, 90.0]}, "gap_eV": {"r²SCAN+rVV10": 4.36, "r²SCAN": 4.39, "PBEsol": 3.86, "LDA": 3.9, "HSE06": 5.5}, "lowest_sites_found": [{"what": "anion vacancy", "bonded_sites": ["Hf", "Hf", "Mg"], "nearest_dopant_A": 2.2, "nearest_vacancy_A": 3.0}, {"what": "anion vacancy", "bonded_sites": ["Hf", "Hf", "Mg"], "nearest_dopant_A": 2.0, "nearest_vacancy_A": 3.0}]}, "monoclinic (P2₁/c)": {"search": "PET-MAD relaxed 20 starts, of which 20 kept this phase, and r²SCAN+rVV10 refined 4.", "r²SCAN+rVV10": {"a_b_c_A": [5.1, 4.923, 5.345], "angles_deg": [98.1, 89.8, 90.0], "volume_per_cation_site_A3": 33.22, "by_element": {"Mg": {"coordination": 5.7, "bond_A": 2.084, "bader_charge_e": 1.76}, "Hf": {"coordination": 6.5, "bond_A": 2.101, "bader_charge_e": 2.71}, "O": {"coordination": 3.4, "bond_A": 2.101, "bader_charge_e": -1.37}}, "mean_stress_in_the_plane_GPa": -9.4}, "r²SCAN": {"a_b_c_A": [5.116, 4.934, 5.362], "angles_deg": [98.1, 89.9, 90.0]}, "PBEsol": {"a_b_c_A": [5.099, 4.923, 5.349], "angles_deg": [98.3, 89.9, 90.0]}, "LDA": {"a_b_c_A": [5.052, 4.882, 5.303], "angles_deg": [98.4, 89.9, 90.0]}, "gap_eV": {"r²SCAN+rVV10": 4.33, "r²SCAN": 4.37, "PBEsol": 3.84, "LDA": 3.8, "HSE06": 5.48}, "last_filled_and_first_empty_levels'_shifts_from_the_polar_phase_eV": {"HSE06": [-0.12, -0.13]}, "lowest_sites_found": [{"what": "anion vacancy", "bonded_sites": ["Hf", "Hf", "Mg"], "nearest_dopant_A": 2.0, "nearest_vacancy_A": 6.0}, {"what": "anion vacancy", "bonded_sites": ["Hf", "Hf", "Mg"], "nearest_dopant_A": 2.0, "nearest_vacancy_A": 6.0}]}, "antipolar orthorhombic (Pbca)": {"search": "PET-MAD relaxed 19 starts, of which 19 kept this phase, and r²SCAN+rVV10 refined 2.", "r²SCAN+rVV10": {"a_b_c_A": [5.1, 4.923, 5.208], "angles_deg": [89.9, 89.6, 90.0], "volume_per_cation_site_A3": 32.69, "by_element": {"Mg": {"coordination": 5.4, "bond_A": 2.103, "bader_charge_e": 1.77}, "Hf": {"coordination": 6.6, "bond_A": 2.122, "bader_charge_e": 2.72}, "O": {"coordination": 3.4, "bond_A": 2.121, "bader_charge_e": -1.37}}, "mean_stress_in_the_plane_GPa": -0.9}, "r²SCAN": {"a_b_c_A": [5.116, 4.934, 5.221], "angles_deg": [89.9, 89.6, 90.0]}, "PBEsol": {"a_b_c_A": [5.099, 4.923, 5.21], "angles_deg": [89.9, 89.5, 90.0]}, "LDA": {"a_b_c_A": [5.052, 4.882, 5.167], "angles_deg": [89.9, 89.5, 90.0]}, "gap_eV": {"r²SCAN+rVV10": 4.5, "r²SCAN": 4.55, "PBEsol": 4.01, "LDA": 3.98, "HSE06": 5.63}, "last_filled_and_first_empty_levels'_shifts_from_the_polar_phase_eV": {"HSE06": [-0.17, -0.04]}, "lowest_sites_found": [{"what": "anion vacancy", "bonded_sites": ["Hf", "Hf", "Hf", "Mg"], "nearest_dopant_A": 2.2, "nearest_vacancy_A": 2.8}, {"what": "anion vacancy", "bonded_sites": ["Hf", "Hf", "Mg"], "nearest_dopant_A": 2.0, "nearest_vacancy_A": 2.8}]}, "tetragonal (P4₂/nmc)": {"search": "PET-MAD relaxed 26 starts, of which 26 kept this phase, and r²SCAN+rVV10 refined 4.", "r²SCAN+rVV10": {"a_b_c_A": [5.1, 4.923, 5.16], "angles_deg": [90.7, 90.6, 90.0], "volume_per_cation_site_A3": 32.38, "by_element": {"Mg": {"coordination": 4.9, "bond_A": 2.032, "bader_charge_e": 1.76}, "Hf": {"coordination": 6.6, "bond_A": 2.125, "bader_charge_e": 2.73}, "O": {"coordination": 3.4, "bond_A": 2.122, "bader_charge_e": -1.38}}, "mean_stress_in_the_plane_GPa": -4.6, "rms_shift_from_the_pure_phase_A": 0.28, "share_of_Hf_and_Zr_with_eight_bonds_of_those_that_vacancies_allow": 0.53}, "r²SCAN": {"a_b_c_A": [5.116, 4.934, 5.18], "angles_deg": [90.6, 90.5, 90.0]}, "PBEsol": {"a_b_c_A": [5.099, 4.923, 5.157], "angles_deg": [90.7, 90.6, 90.0]}, "LDA": {"a_b_c_A": [5.052, 4.882, 5.104], "angles_deg": [90.7, 90.7, 90.0]}, "gap_eV": {"r²SCAN+rVV10": 4.77, "r²SCAN": 4.8, "PBEsol": 4.22, "LDA": 4.21, "HSE06": 5.96}, "last_filled_and_first_empty_levels'_shifts_from_the_polar_phase_eV": {"HSE06": [-0.11, 0.34]}, "lowest_sites_found": [{"what": "anion vacancy", "bonded_sites": ["Hf", "Hf", "Hf", "Mg"], "nearest_dopant_A": 2.0, "nearest_vacancy_A": 5.6}, {"what": "anion vacancy", "bonded_sites": ["Hf", "Hf", "Hf", "Mg"], "nearest_dopant_A": 2.0, "nearest_vacancy_A": 5.6}]}, "non-polar orthorhombic (Pbcn)": {"search": "PET-MAD relaxed 2 starts, of which 0 kept this phase, and r²SCAN+rVV10 refined 1.", "not_found": "In r²SCAN+rVV10 it relaxed to a structure nearer to the polar phase. It ended 0.11 Å rms from the pure polar phase, with 0 atoms over 0.7 Å from its sites, and 6% of the way to another variant of it. That end lies at -24.2 meV per formula unit from the polar phase."}, "best-oriented polar": {"search": "PET-MAD relaxed 18 starts, of which 18 kept this phase, and r²SCAN+rVV10 refined 1.", "r²SCAN+rVV10": {"a_b_c_A": [5.1, 4.923, 5.235], "angles_deg": [89.5, 90.2, 90.0], "volume_per_cation_site_A3": 32.86, "by_element": {"Mg": {"coordination": 5.2, "bond_A": 2.068, "bader_charge_e": 1.76}, "Hf": {"coordination": 6.6, "bond_A": 2.12, "bader_charge_e": 2.72}, "O": {"coordination": 3.4, "bond_A": 2.117, "bader_charge_e": -1.37}}, "mean_stress_in_the_plane_GPa": -2.3}, "r²SCAN": {"a_b_c_A": [5.116, 4.934, 5.25], "angles_deg": [89.4, 90.2, 90.0]}, "PBEsol": {"a_b_c_A": [5.099, 4.923, 5.234], "angles_deg": [89.5, 90.1, 90.0]}, "LDA": {"a_b_c_A": [5.052, 4.882, 5.188], "angles_deg": [89.5, 90.1, 90.0]}, "gap_eV": {"r²SCAN+rVV10": 4.27, "r²SCAN": 4.34, "PBEsol": 3.83, "LDA": 3.8, "HSE06": 5.43}, "last_filled_and_first_empty_levels'_shifts_from_the_polar_phase_eV": {"HSE06": [-0.09, -0.16]}}}, "r²SCAN+rVV10_structure_of_the_polar_phase": {"cell_A": [[10.2, 0.0, 0.0], [0.0, 9.846, 0.0], [-0.045, -0.104, 10.248]], "fractional_positions": {"Mg": "0.0181 0.0368 0.9878; 0.2373 0.4923 0.2665", "Hf": "0.0180 0.0107 0.4915; 0.9894 0.2420 0.2441; 0.9839 0.2407 0.7481; 0.0199 0.5137 0.0061; 0.0184 0.5027 0.5011; 0.9777 0.7221 0.2614; 0.9955 0.7405 0.7401; 0.2493 0.0182 0.2532; 0.2282 0.0099 0.7517; 0.2655 0.2420 0.0056; 0.2694 0.2416 0.5036; 0.2336 0.5063 0.7487; 0.2571 0.7436 0.9948; 0.2639 0.7363 0.4908; 0.5203 0.0092 0.9957; 0.5202 0.0088 0.4989; 0.4844 0.2441 0.2504; 0.4837 0.2396 0.7507; 0.5067 0.5105 0.9993; 0.5158 0.5109 0.5006; 0.4728 0.7351 0.2470; 0.4797 0.7415 0.7475; 0.7394 0.0120 0.2417; 0.7370 0.0125 0.7454; 0.7702 0.2409 0.9984; 0.7681 0.2396 0.4965; 0.7278 0.5027 0.2528; 0.7351 0.5108 0.7585; 0.7497 0.7407 0.0164; 0.7637 0.7416 0.5049", "O": "0.1330 0.1196 0.1263; 0.1250 0.1482 0.3736; 0.1306 0.1440 0.6223; 0.1246 0.1593 0.8713; 0.0683 0.4142 0.1760; 0.1875 0.4105 0.4492; 0.0641 0.4124 0.6839; 0.1877 0.4157 0.9370; 0.1031 0.6868 0.1123; 0.1187 0.6357 0.3734; 0.1329 0.6461 0.6217; 0.1163 0.6382 0.8684; 0.1686 0.8975 0.3965; 0.0699 0.9075 0.6595; 0.1407 0.8958 0.9105; 0.3924 0.0992 0.1253; 0.3749 0.1042 0.3779; 0.3825 0.0998 0.6266; 0.3679 0.0999 0.8777; 0.3119 0.3248 0.1888; 0.4399 0.3352 0.4372; 0.3158 0.3340 0.6864; 0.4347 0.3345 0.9336; 0.3703 0.6074 0.1188; 0.3709 0.6015 0.3740; 0.3791 0.6031 0.6226; 0.3659 0.6055 0.8712; 0.3097 0.8465 0.1688; 0.4250 0.8457 0.4200; 0.3151 0.8408 0.6727; 0.4243 0.8453 0.9232; 0.6344 0.1459 0.1229; 0.6238 0.1436 0.3715; 0.6312 0.1488 0.6228; 0.6211 0.1463 0.8738; 0.5598 0.4132 0.1811; 0.6843 0.4113 0.4328; 0.5656 0.4152 0.6895; 0.6856 0.4184 0.9373; 0.6234 0.6417 0.1300; 0.6168 0.6495 0.3768; 0.6328 0.6456 0.6299; 0.6119 0.6497 0.8800; 0.5813 0.8961 0.1667; 0.6851 0.9091 0.4250; 0.5701 0.9083 0.6755; 0.6972 0.9114 0.9267; 0.8864 0.1085 0.1182; 0.8740 0.1002 0.3683; 0.8813 0.1032 0.6184; 0.8714 0.1057 0.8685; 0.8142 0.3349 0.1842; 0.9361 0.3343 0.4272; 0.8138 0.3410 0.6778; 0.9282 0.3532 0.9219; 0.8681 0.5961 0.1325; 0.8659 0.5988 0.3802; 0.8840 0.6029 0.6307; 0.8712 0.6471 0.8862; 0.8514 0.8534 0.1624; 0.9287 0.8368 0.4286; 0.8235 0.8414 0.6843"}}, "notes_on_the_results": {"doubts": ["The cell that is listed as tetragonal is so only on average. It has distorted with the cell's own period, and only 53% of the Hf and Zr that could have eight bonds keep them. An undistorted tetragonal phase would lie higher."]}, "run_times": ["one phase's search with PET-MAD, and its r²SCAN+rVV10 relaxations in our DFT code, 5 runs (94 atoms): 1,267 to 2,047 s each on 4 vCPUs (AMD EPYC).", "one phase's search with PET-MAD, and its r²SCAN+rVV10 relaxations in our DFT code, 5 runs (94 atoms): 1,496 to 2,725 s each on 8 vCPUs (AMD EPYC).", "tighter r²SCAN+rVV10 relaxations of the phases in our DFT code, 6 runs (94 atoms): 53 to 91 s each on 8 vCPUs (AMD EPYC, AMD EPYC 9755).", "one phase's r²SCAN+rVV10 relaxations in our DFT code as a clamped film, with starts and steps from PET-MAD, 6 runs (94 atoms): 173 to 508 s each on 8 vCPUs (AMD EPYC, AMD EPYC 9755, Intel Xeon).", "r²SCAN+rVV10 single points in our DFT code, with a search for lower electronic states and Bader charges (94 atoms): 2,953 s on 8 vCPUs (AMD EPYC 9755).", "the phases, bands and saddle relaxed again in r²SCAN, in our DFT code, with steps from PET-MAD (94 atoms): 2,428 s on 8 vCPUs (AMD EPYC 9755).", "tighter r²SCAN relaxations of the phases in our DFT code (94 atoms): 386 s on 8 vCPUs (AMD EPYC 9755).", "r²SCAN single points in our DFT code, with a search for lower electronic states (94 atoms): 998 s on 8 vCPUs (AMD EPYC 9755).", "the phases, bands and saddle relaxed again in PBEsol, in our DFT code, with steps from PET-MAD (94 atoms): 1,970 s on 8 vCPUs (AMD EPYC 9755).", "tighter PBEsol relaxations of the phases in our DFT code (94 atoms): 308 s on 8 vCPUs (AMD EPYC 9755).", "PBEsol single points in our DFT code, with a search for lower electronic states (94 atoms): 294 s on 8 vCPUs (AMD EPYC 9755).", "the phases, bands and saddle relaxed again in LDA, in our DFT code, with steps from PET-MAD (94 atoms): 4,836 s on 8 vCPUs (AMD EPYC 9755).", "tighter LDA relaxations of the phases in our DFT code (94 atoms): 253 s on 8 vCPUs (AMD EPYC 9755).", "LDA single points in our DFT code, with a search for lower electronic states (94 atoms): 382 s on 8 vCPUs (AMD EPYC 9755).", "HSE06 single points in our DFT code, with a search for lower electronic states (94 atoms): 78 s on one H100."]}